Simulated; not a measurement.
{"formula": "CaZn7O8", "space_group": "P3m1", "property": "piezoelectric response", "method": {"name": "r²SCAN, from the Berry phases and stresses of strained cells, the Born charges and the vibrations at Γ, at 0 K", "program": "dft", "known_error": "In our tests of r²SCAN on three crystals like wurtzite, d₃₃ was 2 to 20% from the measured one, and a soft crystal's coefficients, or those whose electrons' and atoms' parts largely cancel, can be much further off."}, "notes": ["The coefficients are the independent ones of one domain, in Voigt's notation, with x along a and y in the plane of a and b. e is for a held strain, and d for a free crystal. Both change sign in the inverted crystal.", "The remaining notes are on the crystal's structure and ground state.", "The gap of an oxide of Zn, Cd, In or tetravalent Sn in r²SCAN is often half the real one."], "structure": {"cell": {"a": 6.603, "c": 5.249}, "sites": [["Ca", "1a", 0, 0, 0], ["Zn", "1b", "1/3", "2/3", 0.4979], ["Zn", "3d", 0.5001, 0.4999, 0.9969], ["Zn", "3d", 0.8285, 0.1715, 0.5015], ["O", "1a", 0, 0, 0.4311], ["O", "1b", "1/3", "2/3", 0.88], ["O", "3d", 0.4987, 0.5013, 0.3769], ["O", "3d", 0.8196, 0.1804, 0.8735]], "relaxed_in": "r²SCAN", "starting_structure": "a calculated one, made by putting other elements into a structure from the Materials Project or the Crystallography Open Database and relaxing it with the learned potential PET-OMat"}, "values": {"largest_longitudinal_e_C_per_m2": 1.35, "largest_longitudinal_d_pC_per_N": 16.2, "largest_shear_d_pC_per_N": 22.0, "size_of_hydrostatic_d_pC_per_N": 1.2, "largest_longitudinal_g_mV_m_per_N": 143, "largest_thickness_coupling_k2_percent": 10.8, "largest_shear_thickness_coupling_k2_percent": 18.9, "largest_clamped_film_e31f_C_per_m2": 1.37, "largest_harvesting_figure_GPa": 20.2, "e_C_per_m2": {"e15": -0.49, "e22": -0.07, "e31": -0.57, "e33": 1.35}, "d_pC_per_N": {"d15": -14.4, "d22": -1.4, "d31": -7.5, "d33": 16.2}, "elastic_constants_GPa": {"C11": 188, "C12": 121, "C13": 108, "C33": 184, "C44": 34.3, "C14": 1.9}}, "ground_state": {"method": "r²SCAN", "program": "dft", "energy_above_hull_meV_per_atom": 39, "magnetic_order": "none"}, "notes_on_the_results": {"notes": ["The longitudinal e is largest in size along c, at +1.35 C/m². Of that, −0.63 comes from the electrons with the atoms held, and +1.98 from the atoms' shifts, to which the vibration at 362 cm⁻¹ (80% O and 13% Zn, by kinetic energy) gives +1.67.", "A plate's most nearly longitudinal thickness vibration has a coupling k² of up to 10.8%, with the plate's normal along c. Along it, the static permittivity with the cell held is 9.4, and the stiffness against stretching is 184 GPa. A shear thickness vibration's k² is up to 18.9%, with the normal along (x, y, z) = (0.00, 0.55, 0.84). Its motion is along (x, y, z) = (0.00, 0.86, −0.51), with an e of 0.85 C/m² in size and a stiffness at zero field of 37.8 GPa. The static permittivity along that normal is 9.2.", "In a film that its substrate holds in the plane, the transverse coefficient e₃₁,f, which is the charge on its faces for a stretch in the plane, is up to 1.37 C/m² in size, with the film's normal along c. With that normal, e₃₁,f is −1.37 C/m² for any stretch in the plane. Of the −1.37, +0.70 comes from the electrons with the atoms held, and −2.07 from the atoms' shifts, to which the vibration at 362 cm⁻¹ (80% O and 13% Zn, by kinetic energy) gives −1.72. The harvesting figure e₃₁,f²/ε is up to 20.2 GPa, with the normal along any direction 1° from c, where the film's relative permittivity is 10.5.", "In size, the largest longitudinal d is 16.2 pC/N, along c. The largest voltage coefficient g of a plate with electrodes on its faces, which is d over the free crystal's permittivity, both along its normal, is 143 mV m/N, along c. The largest shear coefficient of any cut is 22.0 pC/N in size, with the field along (x, y, z) = (0.00, 0.53, 0.85), and the shear in a plane that contains the field. The hydrostatic coefficient, which is the polarisation that an equal pressure on all sides gives, is 1.2 pC/N in size. For a field along the polar axis, in whichever sense gives the larger result, the least of the three principal strain coefficients is −7.5 pC/N."]}, "run_times": {"this_property": ["r²SCAN DFPT Γ-point phonons, permittivity and Born charges with their ground state (16 atoms, 80 k-points, further k-points of its own for the field's response): 1.7 min on 16 vCPUs (AMD EPYC).", "r²SCAN single point with Berry-phase polarisation, 5 runs (16 atoms, 175 k-points): 71 s to 2.2 min each on 4 vCPUs, summing to 8.1 min.", "Together these used 59 vCPU-minutes."]}}